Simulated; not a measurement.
{"formula": "BiSb5", "space_group": "Cc", "property": "electric field gradients and quadrupole couplings", "method": {"name": "r²SCAN+rVV10", "program": "dft", "known_error": "In our tests on 74 crystals, 83 quadrupole couplings of various elements lay typically 10% from the measured ones, and within 25% four times in five, though small ones can be far off."}, "notes": ["The gradients are for atoms at rest. Vzz is the tensor's principal value of largest size. A coupling is the size of eQVzz/h, for the isotope's tabulated quadrupole moment Q (Stone, IAEA, INDC(NDS)-0833, 2021, and for Bi arXiv:2503.19488). A site's number counts its element's sites in the structure's order. The gradients are calculated with harder PAW data than usual, which can change the gradients at elements other than Bi by about a tenth.", "Spin–orbit coupling is left out, which can move the gradients at and beside Bi and Sb. In our tests it moved some heavy elements' by next to nothing, and Bi's in Bi₂Se₃ by over half."], "caution": "Some of these results are doubtful; see the notes after them.", "structure": {"cell": {"a": 7.557, "b": 13.08, "c": 8.08, "beta": 108.14}, "sites": [["Bi", "4a", 0, 0.0821, 0], ["Sb", "4a", 0.0011, 0.2491, 0.5051], ["Sb", "4a", 0.0023, 0.4166, 0.0048], ["Sb", "4a", 0.2261, 0.4161, 0.701], ["Sb", "4a", 0.2363, 0.2527, 0.2012], ["Sb", "4a", 0.2395, 0.087, 0.703]], "relaxed_in": "r²SCAN+rVV10", "starting_structure": "a guess, made by putting other elements into another crystal's structure, and relaxing or resizing it with learned potentials"}, "values": {"sites": {"Bi": {"Vzz_1e21_V_per_m2": -6.42, "asymmetry": 0.58, "Vzz_axis": "at 50° to its shortest bond (to Sb)", "isotope": "209Bi", "quadrupole_coupling_size_MHz": 65.5, "highest_NQR_line_MHz": 10.6}, "Sb1": {"Vzz_1e21_V_per_m2": -6.67, "asymmetry": 0.23, "isotope": "121Sb", "quadrupole_coupling_size_MHz": 87.5, "highest_NQR_line_MHz": 26.0}, "Sb2": {"Vzz_1e21_V_per_m2": -6.78, "asymmetry": 0.28, "isotope": "121Sb", "quadrupole_coupling_size_MHz": 89.0, "highest_NQR_line_MHz": 26.3}, "Sb3": {"Vzz_1e21_V_per_m2": -6.93, "asymmetry": 0.53, "isotope": "121Sb", "quadrupole_coupling_size_MHz": 91.0, "highest_NQR_line_MHz": 26.0}, "Sb4": {"Vzz_1e21_V_per_m2": -8.26, "asymmetry": 0.48, "isotope": "121Sb", "quadrupole_coupling_size_MHz": 108, "highest_NQR_line_MHz": 31.2}, "Sb5": {"Vzz_1e21_V_per_m2": -6.47, "asymmetry": 0.58, "isotope": "121Sb", "quadrupole_coupling_size_MHz": 85.0, "highest_NQR_line_MHz": 24.1}}}, "ground_state": {"method": "r²SCAN+rVV10", "program": "dft", "energy_above_hull_meV_per_atom": 5, "magnetic_order": "none"}, "notes_on_the_results": {"notes": ["At Bi, a coarser mesh of k-points changes the gradient by 6%.", "By Löwdin's projections, Bi's p orbital along the axis of Vzz holds 1.04 electrons, and the two across it 0.99 each on average. These counts move charge from anions to cations, so they compare only between sites with like neighbours, and to about 0.03 electron. In our tests an imbalance of under 0.2 electron followed the gradient poorly.", "At Sb1, Sb2, Sb3, Sb4 and Sb5, a coarser mesh of k-points may change the gradient by up to a quarter, or by 0.04 × 10²¹ V/m² where it is small."]}, "run_times": {"this_property": ["r²SCAN+rVV10 single point with electric field gradients, 2 runs (12 atoms, 800 eV cutoff): 83 s (240 k-points) and 2.9 min (567 k-points) on 16 vCPUs (AMD EPYC).", "r²SCAN+rVV10 single point (12 atoms, 240 k-points): 42 s on 16 vCPUs (AMD EPYC).", "Together these used 80 vCPU-minutes."]}}